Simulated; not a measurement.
{"formula": "SrMoO4", "space_group": "I4_1/a", "property": "sound speeds, the Debye temperature, and rough estimates of the thermal conductivity", "method": {"name": "Christoffel's equation for sound, starting from the crystal as relaxed in BEEF-vdW", "program": "VASP 6.6.1", "run_in": "BEEF-vdW", "by_quantity": ["Debye temperature, longitudinal speed of sound, transverse speed of sound: BEEF-vdW, from the elastic constants"], "in_general": "The elastic constants, from strained cells in the ground state's own method, give the speeds and the Debye temperature. Cahill's model gives the conductivity of a glass, and Slack's formula a rough one for the crystal, with no scattering calculated and the anharmonicity guessed from Poisson's ratio. In our test on 51 measured crystals, with r²SCAN's elastic constants, Slack's was typically off by a factor of 2.6, either way. The ground state's own program gives the stresses. Our own scripts fit the elastic constants to them, and apply the published formulas."}, "values": {"longitudinal_sound_speed_of_a_polycrystal_in_km/s": 4.72, "shear_sound_speed_of_a_polycrystal_in_km/s": 2.62, "Debye_mean_of_the_sound_speeds_in_km/s": 2.9, "highest_sound_speed_in_any_direction_in_km/s": 5.13, "lowest_sound_speed_in_any_direction_in_km/s": 2.27, "acoustic_impedance_of_a_polycrystal_in_MRayl": 20.9, "Debye_temperature_from_the_elastic_constants_in_K": 347, "least_lattice_thermal_conductivity_at_300_K_by_Cahill's_model_in_W/(m_K)": 0.82, "lattice_thermal_conductivity_at_300_K_by_Slack's_formula_in_W/(m_K)": 3.2}, "structure": {"origin_choice": 2, "cell": {"a": 5.493, "c": 12.309}, "sites": [["Sr", "4a", 0, 0.25, 0.125], ["Mo", "4b", 0, 0.25, 0.625], ["O", "16f", 0.1316, 0.0123, 0.7047]], "relaxed_in": "BEEF-vdW", "starting_structure": "a measured one from the Crystallography Open Database"}, "notes_on_the_results": {"notes": ["Sound, from the elastic constants by VASP's BEEF-vdW: in a polycrystal 4.72 km/s lengthwise and 2.62 in shear, from a bulk modulus of 58.2 GPa, a shear modulus of 30.3 GPa and a density of 4.43 g/cm³. Its acoustic impedance is 20.9 MRayl.", "The three waves' speeds in km/s are 4.86, 2.79 and 2.60 along a; 4.43, 2.60 and 2.60 along c. Over all directions they range from 2.27 to 5.13.", "Debye temperature: 347 K, from a mean speed of 2.90 km/s, which is over the single crystal's directions and weights the slowest waves most.", "Cahill's model gives 0.82 W/(m K) at 300 K for the conductivity that its lattice would have as a glass, which is roughly the least that it could have.", "Slack's formula gives 3.2 W/(m K) at 300 K, for 12 atoms in the primitive cell and a Grüneisen parameter of 1.64, which is only guessed from Poisson's ratio, 0.28. No scattering of phonons was calculated."]}, "run_times": {"this_calculation": ["The learned potential PET-OMat, finite-difference Hessian to precondition DFT's relaxation, 5 runs (12 atoms): 9 to 10 s each on 4 vCPUs (AMD EPYC), summing to 46 s.", "VASP, BEEF-vdW relaxation in a fixed cell for the elastic constants, 5 runs (12 atoms, 128 k-points): from 3.2 min (2 steps) to 12 min (4 steps) on 16 vCPUs, summing to 39 min.", "Together these used 10 vCPU-hours."]}}